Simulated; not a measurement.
{"series": "Core levels after a step on bare TiN(100): SiMe₃L dissociates at its bond to L", "what_changes": "the ligand L", "about": "These values are gathered from the members' own records, and the series may have further members that aren't given here. A pair of members is compared in the methods that have both. The methods disagree on it if two put it in opposite orders, each by more than any stated margin, and it's otherwise too close to tell if one is within that margin. Signs are counted likewise. A percentage is null where the mean size is within the margin. Agreement between methods doesn't show that they're right.", "quantities": [{"quantity": "Si 2p3/2 binding energy from the Fermi level, in eV", "methods_and_checks": ["Plane-wave PAW DFT in VASP 6.6.1, as the difference of total energies with and without a core hole, corrected on a surface for the hole's periodic images. Each functional takes the same structure, which r²SCAN+rVV10 in our DFT code relaxed, mostly from a learned potential's proposal. Each element's binding energies are tied to one measured line, so the functionals' agreement on their size shows little, and it's their changes between members that test them. The runs have a frozen core, and on our test molecules r²SCAN's 2p shifts of Al, Si, P and S were on average 6 to 7% larger than all-electron PySCF's, by up to 0.6 eV, and some metals' were off by as large a share or more. A small shift whose initial- and final-state parts nearly cancel can be off by a larger one. A member with unlike atoms of an element gives the sort that its note names. Unless the quantity names an element, that atom can be of another element from one member to the next, as the one that binds comes first. Outside metals each face has its own zero, its vacuum level, so a change of binding energy between faces includes that of their potentials, and spectra wouldn't show it as it stands. Members can differ in their site and coverage, and their own records have the known errors."], "members": [{"member": "Cl", "note": "2p3/2 of Si in C3H9Si, bonded to 3 C, and to N of the surface; its sort is unchecked against measurements", "r²SCAN": 101.61, "RPBE": 101.5, "PBEsol": 101.44}, {"member": "NHSiMe₃", "note": "2p3/2 of Si in C3H9Si, bonded to 3 C, and to N of the surface; its own record has a doubt; its sort is unchecked against measurements. With a hole in every cell the work function is under 2 eV, so the species probably draws too many electrons.", "r²SCAN": 101.72, "RPBE": 101.59, "PBEsol": 101.53}, {"member": "NMe₂", "note": "2p3/2 of Si in C3H9Si, bonded to 3 C, and to N of the surface; its own record has a doubt; its sort is unchecked against measurements. With a hole in every cell the work function is under 2 eV, so the species probably draws too many electrons.", "r²SCAN": 101.69, "RPBE": 101.56, "PBEsol": 101.51}], "agreement": {"margin": 0.1, "all methods": {"on_each_member's_sign": {"agree": 3, "disagree": 0}, "on_each_pair's_order": {"agree": 0, "disagree": 0, "too_close_to_tell": 3}}, "RPBE against r²SCAN": {"on_each_member's_sign": {"agree": 3, "disagree": 0}, "on_each_pair's_order": {"agree": 0, "disagree": 0, "too_close_to_tell": 3}, "mean_difference": -0.123, "mean_absolute_difference_as_percent_of_the_mean_size": 0.1, "mean_absolute_difference_in_changes_between_members_as_percent_of_their_mean_size": null}, "PBEsol against r²SCAN": {"on_each_member's_sign": {"agree": 3, "disagree": 0}, "on_each_pair's_order": {"agree": 0, "disagree": 0, "too_close_to_tell": 3}, "mean_difference": -0.18, "mean_absolute_difference_as_percent_of_the_mean_size": 0.2, "mean_absolute_difference_in_changes_between_members_as_percent_of_their_mean_size": null}}}, {"quantity": "C 1s binding energy from the Fermi level, in eV", "methods_and_checks": ["Plane-wave PAW DFT in VASP 6.6.1, as the difference of total energies with and without a core hole, corrected on a surface for the hole's periodic images. Each functional takes the same structure, which r²SCAN+rVV10 in our DFT code relaxed, mostly from a learned potential's proposal. Each element's binding energies are tied to one measured line, so the functionals' agreement on their size shows little, and it's their changes between members that test them. The runs have a frozen core, and on our test molecules r²SCAN's 2p shifts of Al, Si, P and S were on average 6 to 7% larger than all-electron PySCF's, by up to 0.6 eV, and some metals' were off by as large a share or more. A small shift whose initial- and final-state parts nearly cancel can be off by a larger one. A member with unlike atoms of an element gives the sort that its note names. Unless the quantity names an element, that atom can be of another element from one member to the next, as the one that binds comes first. Outside metals each face has its own zero, its vacuum level, so a change of binding energy between faces includes that of their potentials, and spectra wouldn't show it as it stands. Members can differ in their site and coverage, and their own records have the known errors."], "members": [{"member": "Cl", "note": "1s of C in C3H9Si, bonded to 3 H and Si; its sort is unchecked against measurements", "r²SCAN": 285.22, "RPBE": 285.15, "PBEsol": 285.07}, {"member": "NHSiMe₃", "note": "1s of C in C3H9Si, bonded to 3 H and Si; its own record has a doubt; its sort is unchecked against measurements. With a hole in every cell the work function is under 2 eV, so the species probably draws too many electrons.", "r²SCAN": 285.4, "RPBE": 285.3, "PBEsol": 285.23}, {"member": "NMe₂", "note": "1s of C in C3H9Si, bonded to 3 H and Si; its own record has a doubt; its sort is unchecked against measurements. With a hole in every cell the work function is under 2 eV, so the species probably draws too many electrons.", "r²SCAN": 285.38, "RPBE": 285.28, "PBEsol": 285.22}], "agreement": {"margin": 0.1, "all methods": {"on_each_member's_sign": {"agree": 3, "disagree": 0}, "on_each_pair's_order": {"agree": 2, "disagree": 0, "too_close_to_tell": 1}}, "RPBE against r²SCAN": {"on_each_member's_sign": {"agree": 3, "disagree": 0}, "on_each_pair's_order": {"agree": 2, "disagree": 0, "too_close_to_tell": 1}, "mean_difference": -0.09, "mean_absolute_difference_as_percent_of_the_mean_size": 0.0, "mean_absolute_difference_in_changes_between_members_as_percent_of_their_mean_size": 16.7}, "PBEsol against r²SCAN": {"on_each_member's_sign": {"agree": 3, "disagree": 0}, "on_each_pair's_order": {"agree": 2, "disagree": 0, "too_close_to_tell": 1}, "mean_difference": -0.16, "mean_absolute_difference_as_percent_of_the_mean_size": 0.1, "mean_absolute_difference_in_changes_between_members_as_percent_of_their_mean_size": 11.1}}}, {"quantity": "shift from the substrate's own line, of a surface atom that the species has changed, in eV", "methods_and_checks": ["Plane-wave PAW DFT in VASP 6.6.1, as the difference of total energies with and without a core hole, corrected on a surface for the hole's periodic images. Each functional takes the same structure, which r²SCAN+rVV10 in our DFT code relaxed, mostly from a learned potential's proposal. Each element's binding energies are tied to one measured line, so the functionals' agreement on their size shows little, and it's their changes between members that test them. The runs have a frozen core, and on our test molecules r²SCAN's 2p shifts of Al, Si, P and S were on average 6 to 7% larger than all-electron PySCF's, by up to 0.6 eV, and some metals' were off by as large a share or more. A small shift whose initial- and final-state parts nearly cancel can be off by a larger one. A member with unlike atoms of an element gives the sort that its note names. Unless the quantity names an element, that atom can be of another element from one member to the next, as the one that binds comes first. Outside metals each face has its own zero, its vacuum level, so a change of binding energy between faces includes that of their potentials, and spectra wouldn't show it as it stands. Members can differ in their site and coverage, and their own records have the known errors."], "members": [{"member": "Cl", "note": "2p3/2 of surface Ti bonded to 5 N, and to Cl of the species; its sort is unchecked against measurements", "r²SCAN": 0.43, "RPBE": 0.36, "PBEsol": 0.35}, {"member": "NHSiMe₃", "note": "2p3/2 of surface Ti bonded to 5 N, and to N of the species; its own record has a doubt; its sort is unchecked against measurements", "r²SCAN": 0.59, "RPBE": 0.49, "PBEsol": 0.47}, {"member": "NMe₂", "note": "2p3/2 of surface Ti bonded to 5 N, and to N of the species; its sort is unchecked against measurements", "r²SCAN": 0.46, "RPBE": 0.38, "PBEsol": 0.35}], "agreement": {"margin": 0.1, "all methods": {"on_each_member's_sign": {"agree": 3, "disagree": 0}, "on_each_pair's_order": {"agree": 2, "disagree": 0, "too_close_to_tell": 1}}, "RPBE against r²SCAN": {"on_each_member's_sign": {"agree": 3, "disagree": 0}, "on_each_pair's_order": {"agree": 2, "disagree": 0, "too_close_to_tell": 1}, "mean_difference": -0.0833, "mean_absolute_difference_as_percent_of_the_mean_size": 16.9, "mean_absolute_difference_in_changes_between_members_as_percent_of_their_mean_size": 18.7}, "PBEsol against r²SCAN": {"on_each_member's_sign": {"agree": 3, "disagree": 0}, "on_each_pair's_order": {"agree": 2, "disagree": 0, "too_close_to_tell": 1}, "mean_difference": -0.103, "mean_absolute_difference_as_percent_of_the_mean_size": 20.9, "mean_absolute_difference_in_changes_between_members_as_percent_of_their_mean_size": 25.0}}}, {"quantity": "N 1s binding energy from the Fermi level, in eV", "methods_and_checks": ["Plane-wave PAW DFT in VASP 6.6.1, as the difference of total energies with and without a core hole, corrected on a surface for the hole's periodic images. Each functional takes the same structure, which r²SCAN+rVV10 in our DFT code relaxed, mostly from a learned potential's proposal. Each element's binding energies are tied to one measured line, so the functionals' agreement on their size shows little, and it's their changes between members that test them. The runs have a frozen core, and on our test molecules r²SCAN's 2p shifts of Al, Si, P and S were on average 6 to 7% larger than all-electron PySCF's, by up to 0.6 eV, and some metals' were off by as large a share or more. A small shift whose initial- and final-state parts nearly cancel can be off by a larger one. A member with unlike atoms of an element gives the sort that its note names. Unless the quantity names an element, that atom can be of another element from one member to the next, as the one that binds comes first. Outside metals each face has its own zero, its vacuum level, so a change of binding energy between faces includes that of their potentials, and spectra wouldn't show it as it stands. Members can differ in their site and coverage, and their own records have the known errors."], "members": [{"member": "NHSiMe₃", "note": "1s of N in C3H10NSi, bonded to H and Si, and to Ti of the surface; its own record has a doubt; its sort is unchecked against measurements. With a hole in every cell the work function is under 2 eV, so the species probably draws too many electrons.", "r²SCAN": 397.28, "RPBE": 397.21, "PBEsol": 397.29}, {"member": "NMe₂", "note": "1s of N in C2H6N, bonded to 2 C, and to Ti of the surface; its own record has a doubt; its sort is unchecked against measurements. With a hole in every cell the work function is under 2 eV, so the species probably draws too many electrons.", "r²SCAN": 397.98, "RPBE": 397.94, "PBEsol": 398.05}], "agreement": {"margin": 0.1, "all methods": {"on_each_member's_sign": {"agree": 2, "disagree": 0}, "on_each_pair's_order": {"agree": 1, "disagree": 0}}, "RPBE against r²SCAN": {"on_each_member's_sign": {"agree": 2, "disagree": 0}, "on_each_pair's_order": {"agree": 1, "disagree": 0}, "mean_difference": -0.055, "mean_absolute_difference_as_percent_of_the_mean_size": 0.0, "mean_absolute_difference_in_changes_between_members_as_percent_of_their_mean_size": 4.3}, "PBEsol against r²SCAN": {"on_each_member's_sign": {"agree": 2, "disagree": 0}, "on_each_pair's_order": {"agree": 1, "disagree": 0}, "mean_difference": 0.04, "mean_absolute_difference_as_percent_of_the_mean_size": 0.0, "mean_absolute_difference_in_changes_between_members_as_percent_of_their_mean_size": 8.6}}}]}